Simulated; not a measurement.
{"formula": "Zn3Al", "space_group": "Pmmm", "property": "plasma frequency and Fermi velocity", "method": {"name": "r²SCAN", "program": "The DFT code and BoltzTraP2 26.3.1", "known_error": "In our tests on 28 metals, its plasma frequencies missed the measured ones by 13% in the median and were mostly too high, most of all in the magnets Fe and FeSn, at 1.7 and 2.6 times the measured."}, "notes": ["BoltzTraP2 interpolated the bands from 1395 irreducible k-points. The sums over the Fermi surface are at 300 K, without spin–orbit coupling. The plasma frequency is Drude's, unscreened. All electrons are taken to have one mean free path λ, which isn't calculated. Correlations that make electrons heavier are left out."], "values": {"plasma_frequency_eV": 10.78, "rms_fermi_velocity_1e5_m_per_s": 15.4, "resistivity_times_mean_free_path_1e-16_ohm_m2": 6.76, "lowest_plasma_frequency_eV": 10.29, "highest_plasma_frequency_eV": 11.2, "resistivity_times_mean_free_path_along_best_axis_1e-16_ohm_m2": 6.23, "resistivity_times_mean_free_path_along_worst_axis_1e-16_ohm_m2": 7.35}, "structure": {"cell": {"a": 2.788, "b": 3.892, "c": 5.479}, "sites": [["Zn", "1a", 0, 0, 0], ["Zn", "2t", 0.5, 0.5, 0.2474], ["Al", "1c", 0, 0, 0.5]], "relaxed_in": "r²SCAN", "starting_structure": "a calculated one from the Alexandria database"}, "ground_state": {"method": "r²SCAN", "program": "dft", "energy_above_hull_meV_per_atom": 37, "magnetic_order": "none"}, "notes_on_the_results": {"notes": ["The plasma frequency is 11.20 eV along b, 10.83 along c and 10.29 along a, with a root mean square of 10.78. On their own k-mesh, these sums have 0.28 states per eV and atom at the Fermi level.", "The resistivity times λ is 6.23 × 10⁻¹⁶ Ω m² along b, 6.81 along c and 7.35 along a, with a harmonic mean of 6.76."]}, "run_times": {"this_property": ["r²SCAN single point with band energies, 4 runs (4 atoms, 700 k-points): from 10 s (bands at 212 k-points) to 14 s (bands at 320 k-points) on 4 vCPUs (AMD EPYC), summing to 48 s.", "r²SCAN single point with band energies (4 atoms, 700 k-points, bands at 1,395 k-points): 7 s on 16 vCPUs (AMD EPYC).", "BoltzTraP2, band interpolation and Boltzmann transport, 3 runs (4 atoms, 6 bands): from 11 s (212 irreducible k-points) to 19 s (1,395 irreducible k-points) on 4 vCPUs (Intel Xeon), summing to 41 s.", "Together these used 7.8 vCPU-minutes."]}}